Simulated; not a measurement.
{"formula": "CsRb2AsF6", "space_group": "P2_1/c", "property": "electric field gradients and quadrupole couplings", "method": {"name": "r²SCAN", "program": "dft", "known_error": "In our tests on 74 crystals, 83 quadrupole couplings of various elements lay typically 10% from the measured ones, and within 25% four times in five, though small ones can be far off."}, "notes": ["The gradients are for atoms at rest. Vzz is the tensor's principal value of largest size. A coupling is the size of eQVzz/h, for the isotope's tabulated quadrupole moment Q (Stone, IAEA, INDC(NDS)-0833, 2021). A site's number counts its element's sites in the structure's order.", "The remaining notes are on the crystal's structure and ground state.", "The gap of a halide in r²SCAN is typically 25 to 35% too narrow, by our tests."], "caution": "Some of these results are doubtful; see the notes after them.", "values": {"sites": {"Cs": {"Vzz_1e21_V_per_m2": -7.42, "asymmetry": 0.42, "isotope": "133Cs", "quadrupole_coupling_size_MHz": 0.616, "highest_NQR_line_MHz": 0.13}, "Rb": {"Vzz_1e21_V_per_m2": 3.28, "asymmetry": 0.95, "isotope": "87Rb", "quadrupole_coupling_size_MHz": 10.6, "highest_NQR_line_MHz": 6.03}, "As": {"Vzz_1e21_V_per_m2": 0.65, "asymmetry": 0.41, "Vzz_axis": "at 73° to its shortest bond (to F)", "isotope": "75As", "quadrupole_coupling_size_MHz": 4.86, "highest_NQR_line_MHz": 2.5}, "F1": {"Vzz_1e21_V_per_m2": 7.07, "asymmetry": 0.12}, "F2": {"Vzz_1e21_V_per_m2": 7.5, "asymmetry": 0.1}, "F3": {"Vzz_1e21_V_per_m2": 7.37, "asymmetry": 0.02}}}, "structure": {"cell": {"a": 6.501, "b": 6.956, "c": 11.186, "beta": 124.28}, "sites": [["Cs", "2a", 0, 0, 0], ["Rb", "4e", 0.2234, 0.0479, 0.7396], ["As", "2d", 0.5, 0, 0.5], ["F", "4e", 0.2035, 0.1589, 0.4647], ["F", "4e", 0.2657, 0.7378, 0.9141], ["F", "4e", 0.4116, 0.0775, 0.2983]], "relaxed_in": "r²SCAN", "starting_structure": "a calculated one from the Alexandria database"}, "ground_state": {"method": "r²SCAN", "program": "dft", "energy_above_hull_meV_per_atom": 89, "magnetic_order": "none"}, "notes_on_the_results": {"notes": ["By Löwdin's projections, As's p orbital along the axis of Vzz holds 0.52 electrons, and the two across it 0.53 each on average. These counts move charge from anions to cations, so they compare only between sites with like neighbours, and to about 0.03 electron. In our tests an imbalance of under 0.2 electron followed the gradient poorly.", "Where the asymmetry is near 1, Vzz's sign and axis say little."]}, "run_times": {"this_property": ["r²SCAN single point with electric field gradients (20 atoms, 96 k-points): 16 s on 16 vCPUs (Intel Xeon).", "r²SCAN single point (20 atoms, 96 k-points): 16 s on 16 vCPUs (Intel Xeon).", "Together these used 8.5 vCPU-minutes."]}}